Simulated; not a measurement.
{"formula": "CuFeS2", "space_group": "I-42d", "property": "the optical frequencies, with the atoms that move in each", "method": {"name": "lattice dynamics at Γ, starting from the crystal as relaxed in B3LYP", "program": "our DFT code", "run_in": "B3LYP", "as_run": ["Our DFT code calculated the vibrations at Γ by perturbation theory in B3LYP, for the relaxed crystal, in its magnetic order. The force constants come from a coarser k-mesh than usual, on which soft polar vibrations come out too soft."], "in_general": "The harmonic frequencies at the zone centre of the primitive cell are calculated in the ground state's own method and magnetic order, for a metal or an insulator. They leave out the longitudinal shift, anharmonicity and the rest of the zone, so they can't show that a crystal is stable. Against 15 or more crystals' measurements, r²SCAN's and HSE06's highest frequency was typically 2 or 3% off, more if soft. Our DFT code gives the force constants, or VASP the forces on displaced atoms, from which our own scripts take them. The scripts impose the crystal's symmetry and the acoustic sum rule, and find the modes."}, "notes": ["Our DFT code calculated the vibrations at Γ by perturbation theory in B3LYP, for the relaxed crystal, in its magnetic order. The force constants come from a coarser k-mesh than usual, on which soft polar vibrations come out too soft."], "values": {"lowest_optical_vibration_at_Γ_in_cm⁻¹": 81, "highest_vibration_at_Γ_without_the_longitudinal_shift_in_cm⁻¹": 339}, "structure": {"cell": {"a": 5.405, "c": 10.632}, "sites": [["Cu", "4a", 0, 0, 0], ["Fe", "4b", 0, 0, 0.5], ["S", "8d", 0.2616, 0.25, 0.125]], "relaxed_in": "B3LYP", "starting_structure": "a measured one from the Crystallography Open Database"}, "notes_on_the_results": {"notes": ["Optical vibrations at Γ in cm⁻¹, each with the element that has the largest share of its kinetic energy: 81 (×2, 81% Cu), 94 (83% Cu), 96 (53% Cu), 114 (×2, 42% Fe), 163 (×2, 45% Fe), 189 (57% Fe), 228 (78% S), 228 (×2, 83% S), 256 (100% S), 282 (100% S), 303 (×2, 56% S), 317 (68% S), 327 (×2, 71% S), 336 (100% S), 339 (74% S). In a polar crystal these are the transverse frequencies.", "Each element's frequency in cm⁻¹, if one of its atoms moved in every primitive cell, all in step, with the other atoms held, as a root mean square over sites and directions: Cu 113, Fe 213 and S 262. The root mean square of all the frequencies at Γ, with the three acoustic ones as zero, is 221 cm⁻¹."]}, "run_times": {"this_calculation": ["Our DFT code, B3LYP DFPT Γ-point phonons with their ground state (8 atoms, 3×3×3 k-mesh, spin-polarised): 14 min on 16 vCPUs (AMD EPYC)."]}}